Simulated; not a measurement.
{"series": "Responses to fields and strains: Al0.75Sc0.25N with 1 X on cation sites and 1 Zr on cation sites, in a cell of 48 formula units, stress-free", "what_changes": "the element X", "about": "These values are gathered from the members' own records, and the series may have further members that aren't given here. A pair of members is compared in the methods that have both. The methods disagree on it if two put it in opposite orders, each by more than any stated margin, and it's otherwise too close to tell if one is within that margin. Signs are counted likewise. A percentage is null where the mean size is within the margin. Agreement between methods doesn't show that they're right.", "quantities": [{"quantity": "the wurtzite phase's static permittivity along c", "methods_and_checks": ["DFT, for one domain at 0 K, from structures that the learned potential PET-MAD proposed. Each functional has its own relaxations. Against measurements, the static permittivity of stress-free cells in r²SCAN+rVV10 had errors of −35 to +15% (9 values) in AlN and its alloys."], "members": [{"member": "Mg", "r²SCAN+rVV10": 12.32, "r²SCAN": 12.34, "PBEsol": 13.2, "LDA": 12.98, "HSE06": 12.21}, {"member": "Ca", "r²SCAN+rVV10": 12.41, "r²SCAN": 12.44, "PBEsol": 13.3, "LDA": 13.08, "HSE06": 12.3}, {"member": "Zn", "r²SCAN+rVV10": 12.34, "r²SCAN": 12.37, "PBEsol": 13.21, "LDA": 12.98, "HSE06": 12.23}], "agreement": {"margin": 0.05, "all methods": {"on_each_member's_sign": {"agree": 3, "disagree": 0}, "on_each_pair's_order": {"agree": 2, "disagree": 0, "too_close_to_tell": 1}}, "r²SCAN against r²SCAN+rVV10": {"on_each_member's_sign": {"agree": 3, "disagree": 0}, "on_each_pair's_order": {"agree": 2, "disagree": 0, "too_close_to_tell": 1}, "mean_difference": 0.0267, "mean_absolute_difference_as_percent_of_the_mean_size": 0.2, "mean_absolute_difference_in_changes_between_members_as_percent_of_their_mean_size": 11.1}, "PBEsol against r²SCAN+rVV10": {"on_each_member's_sign": {"agree": 3, "disagree": 0}, "on_each_pair's_order": {"agree": 2, "disagree": 0, "too_close_to_tell": 1}, "mean_difference": 0.88, "mean_absolute_difference_as_percent_of_the_mean_size": 7.1, "mean_absolute_difference_in_changes_between_members_as_percent_of_their_mean_size": 22.2}, "LDA against r²SCAN+rVV10": {"on_each_member's_sign": {"agree": 3, "disagree": 0}, "on_each_pair's_order": {"agree": 2, "disagree": 0, "too_close_to_tell": 1}, "mean_difference": 0.657, "mean_absolute_difference_as_percent_of_the_mean_size": 5.3, "mean_absolute_difference_in_changes_between_members_as_percent_of_their_mean_size": 33.3}, "HSE06 against r²SCAN+rVV10": {"on_each_member's_sign": {"agree": 3, "disagree": 0}, "on_each_pair's_order": {"agree": 2, "disagree": 0, "too_close_to_tell": 1}, "mean_difference": -0.11, "mean_absolute_difference_as_percent_of_the_mean_size": 0.9, "mean_absolute_difference_in_changes_between_members_as_percent_of_their_mean_size": 0.0}}}, {"quantity": "the wurtzite phase's e33, in C/m²", "methods_and_checks": ["DFT, for one domain at 0 K, from structures that the learned potential PET-MAD proposed. Each functional has its own relaxations. Against measurements, the constants e of stress-free cells in r²SCAN+rVV10 had errors of −13 to +24% (14 values) in AlN and its alloys."], "members": [{"member": "Mg", "r²SCAN+rVV10": 2.26, "r²SCAN": 2.19, "PBEsol": 2.39, "LDA": 2.52, "HSE06": 2.28}, {"member": "Ca", "r²SCAN+rVV10": 2.22, "r²SCAN": 2.15, "PBEsol": 2.35, "LDA": 2.48, "HSE06": 2.24}, {"member": "Zn", "r²SCAN+rVV10": 2.23, "r²SCAN": 2.15, "PBEsol": 2.35, "LDA": 2.48, "HSE06": 2.25}], "agreement": {"margin": 0.015, "all methods": {"on_each_member's_sign": {"agree": 3, "disagree": 0}, "on_each_pair's_order": {"agree": 2, "disagree": 0, "too_close_to_tell": 1}}, "r²SCAN against r²SCAN+rVV10": {"on_each_member's_sign": {"agree": 3, "disagree": 0}, "on_each_pair's_order": {"agree": 2, "disagree": 0, "too_close_to_tell": 1}, "mean_difference": -0.0733, "mean_absolute_difference_as_percent_of_the_mean_size": 3.3, "mean_absolute_difference_in_changes_between_members_as_percent_of_their_mean_size": 25.0}, "PBEsol against r²SCAN+rVV10": {"on_each_member's_sign": {"agree": 3, "disagree": 0}, "on_each_pair's_order": {"agree": 2, "disagree": 0, "too_close_to_tell": 1}, "mean_difference": 0.127, "mean_absolute_difference_as_percent_of_the_mean_size": 5.7, "mean_absolute_difference_in_changes_between_members_as_percent_of_their_mean_size": 25.0}, "LDA against r²SCAN+rVV10": {"on_each_member's_sign": {"agree": 3, "disagree": 0}, "on_each_pair's_order": {"agree": 2, "disagree": 0, "too_close_to_tell": 1}, "mean_difference": 0.257, "mean_absolute_difference_as_percent_of_the_mean_size": 11.5, "mean_absolute_difference_in_changes_between_members_as_percent_of_their_mean_size": 25.0}, "HSE06 against r²SCAN+rVV10": {"on_each_member's_sign": {"agree": 3, "disagree": 0}, "on_each_pair's_order": {"agree": 2, "disagree": 0, "too_close_to_tell": 1}, "mean_difference": 0.02, "mean_absolute_difference_as_percent_of_the_mean_size": 0.9, "mean_absolute_difference_in_changes_between_members_as_percent_of_their_mean_size": 0.0}}}, {"quantity": "the wurtzite phase's d33 with its plane clamped, in pm/V", "methods_and_checks": ["DFT, for one domain at 0 K, from structures that the learned potential PET-MAD proposed. Each functional has its own relaxations. Against measurements, the constants d of stress-free cells in r²SCAN+rVV10 had errors of −22 to +28% (9 values) in AlN and its alloys."], "members": [{"member": "Mg", "r²SCAN+rVV10": 9.37, "r²SCAN": 8.97, "PBEsol": 11.06, "LDA": 11.37, "HSE06": 9.54}, {"member": "Ca", "r²SCAN+rVV10": 9.17, "r²SCAN": 8.82, "PBEsol": 10.84, "LDA": 11.11, "HSE06": 9.35}, {"member": "Zn", "r²SCAN+rVV10": 9.06, "r²SCAN": 8.67, "PBEsol": 10.62, "LDA": 10.94, "HSE06": 9.23}], "agreement": {"margin": 0.05, "all methods": {"on_each_member's_sign": {"agree": 3, "disagree": 0}, "on_each_pair's_order": {"agree": 3, "disagree": 0}}, "r²SCAN against r²SCAN+rVV10": {"on_each_member's_sign": {"agree": 3, "disagree": 0}, "on_each_pair's_order": {"agree": 3, "disagree": 0}, "mean_difference": -0.38, "mean_absolute_difference_as_percent_of_the_mean_size": 4.1, "mean_absolute_difference_in_changes_between_members_as_percent_of_their_mean_size": 16.1}, "PBEsol against r²SCAN+rVV10": {"on_each_member's_sign": {"agree": 3, "disagree": 0}, "on_each_pair's_order": {"agree": 3, "disagree": 0}, "mean_difference": 1.64, "mean_absolute_difference_as_percent_of_the_mean_size": 17.8, "mean_absolute_difference_in_changes_between_members_as_percent_of_their_mean_size": 41.9}, "LDA against r²SCAN+rVV10": {"on_each_member's_sign": {"agree": 3, "disagree": 0}, "on_each_pair's_order": {"agree": 3, "disagree": 0}, "mean_difference": 1.94, "mean_absolute_difference_as_percent_of_the_mean_size": 21.1, "mean_absolute_difference_in_changes_between_members_as_percent_of_their_mean_size": 38.7}, "HSE06 against r²SCAN+rVV10": {"on_each_member's_sign": {"agree": 3, "disagree": 0}, "on_each_pair's_order": {"agree": 3, "disagree": 0}, "mean_difference": 0.173, "mean_absolute_difference_as_percent_of_the_mean_size": 1.9, "mean_absolute_difference_in_changes_between_members_as_percent_of_their_mean_size": 3.2}}}, {"quantity": "the wurtzite phase's thickness coupling kt², in %", "methods_and_checks": ["DFT, for one domain at 0 K, from structures that the learned potential PET-MAD proposed. Each functional has its own relaxations. Against measurements, the coupling of stress-free cells in r²SCAN+rVV10 had errors of −4 to +94% (7 values) in AlN and its alloys."], "members": [{"member": "Mg", "r²SCAN+rVV10": 16.3, "r²SCAN": 15.2, "PBEsol": 18.5, "LDA": 20.0, "HSE06": 16.8}, {"member": "Ca", "r²SCAN+rVV10": 15.6, "r²SCAN": 14.7, "PBEsol": 17.8, "LDA": 19.2, "HSE06": 16.1}, {"member": "Zn", "r²SCAN+rVV10": 15.6, "r²SCAN": 14.5, "PBEsol": 17.6, "LDA": 19.1, "HSE06": 16.1}], "agreement": {"margin": 0.15, "all methods": {"on_each_member's_sign": {"agree": 3, "disagree": 0}, "on_each_pair's_order": {"agree": 2, "disagree": 0, "too_close_to_tell": 1}}, "r²SCAN against r²SCAN+rVV10": {"on_each_member's_sign": {"agree": 3, "disagree": 0}, "on_each_pair's_order": {"agree": 2, "disagree": 0, "too_close_to_tell": 1}, "mean_difference": -1.03, "mean_absolute_difference_as_percent_of_the_mean_size": 6.5, "mean_absolute_difference_in_changes_between_members_as_percent_of_their_mean_size": 28.6}, "PBEsol against r²SCAN+rVV10": {"on_each_member's_sign": {"agree": 3, "disagree": 0}, "on_each_pair's_order": {"agree": 2, "disagree": 0, "too_close_to_tell": 1}, "mean_difference": 2.13, "mean_absolute_difference_as_percent_of_the_mean_size": 13.5, "mean_absolute_difference_in_changes_between_members_as_percent_of_their_mean_size": 28.6}, "LDA against r²SCAN+rVV10": {"on_each_member's_sign": {"agree": 3, "disagree": 0}, "on_each_pair's_order": {"agree": 2, "disagree": 0, "too_close_to_tell": 1}, "mean_difference": 3.6, "mean_absolute_difference_as_percent_of_the_mean_size": 22.7, "mean_absolute_difference_in_changes_between_members_as_percent_of_their_mean_size": 28.6}, "HSE06 against r²SCAN+rVV10": {"on_each_member's_sign": {"agree": 3, "disagree": 0}, "on_each_pair's_order": {"agree": 2, "disagree": 0, "too_close_to_tell": 1}, "mean_difference": 0.5, "mean_absolute_difference_as_percent_of_the_mean_size": 3.2, "mean_absolute_difference_in_changes_between_members_as_percent_of_their_mean_size": 0.0}}}, {"quantity": "the wurtzite phase's C33, in GPa", "methods_and_checks": ["DFT, for one domain at 0 K, from structures that the learned potential PET-MAD proposed. Each functional has its own relaxations. Against measurements, the stiffness of stress-free cells in r²SCAN+rVV10 had errors of −16 to +14% (19 values) in AlN and its alloys."], "members": [{"member": "Mg", "r²SCAN+rVV10": 242.0, "r²SCAN": 244.0, "PBEsol": 217.0, "LDA": 222.0, "HSE06": 239.0}, {"member": "Ca", "r²SCAN+rVV10": 242.0, "r²SCAN": 243.0, "PBEsol": 217.0, "LDA": 223.0, "HSE06": 240.0}, {"member": "Zn", "r²SCAN+rVV10": 246.0, "r²SCAN": 248.0, "PBEsol": 221.0, "LDA": 227.0, "HSE06": 243.0}], "agreement": {"margin": 1.5, "all methods": {"on_each_member's_sign": {"agree": 3, "disagree": 0}, "on_each_pair's_order": {"agree": 2, "disagree": 0, "too_close_to_tell": 1}}, "r²SCAN against r²SCAN+rVV10": {"on_each_member's_sign": {"agree": 3, "disagree": 0}, "on_each_pair's_order": {"agree": 2, "disagree": 0, "too_close_to_tell": 1}, "mean_difference": 1.67, "mean_absolute_difference_as_percent_of_the_mean_size": 0.7, "mean_absolute_difference_in_changes_between_members_as_percent_of_their_mean_size": 25.0}, "PBEsol against r²SCAN+rVV10": {"on_each_member's_sign": {"agree": 3, "disagree": 0}, "on_each_pair's_order": {"agree": 2, "disagree": 0, "too_close_to_tell": 1}, "mean_difference": -25.0, "mean_absolute_difference_as_percent_of_the_mean_size": 10.3, "mean_absolute_difference_in_changes_between_members_as_percent_of_their_mean_size": 0.0}, "LDA against r²SCAN+rVV10": {"on_each_member's_sign": {"agree": 3, "disagree": 0}, "on_each_pair's_order": {"agree": 2, "disagree": 0, "too_close_to_tell": 1}, "mean_difference": -19.3, "mean_absolute_difference_as_percent_of_the_mean_size": 7.9, "mean_absolute_difference_in_changes_between_members_as_percent_of_their_mean_size": 25.0}, "HSE06 against r²SCAN+rVV10": {"on_each_member's_sign": {"agree": 3, "disagree": 0}, "on_each_pair's_order": {"agree": 2, "disagree": 0, "too_close_to_tell": 1}, "mean_difference": -2.67, "mean_absolute_difference_as_percent_of_the_mean_size": 1.1, "mean_absolute_difference_in_changes_between_members_as_percent_of_their_mean_size": 25.0}}}]}